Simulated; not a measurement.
{"formula": "KTl2SbI6", "space_group": "R3", "property": "electric field gradients and quadrupole couplings", "method": {"name": "r²SCAN+rVV10", "program": "dft", "known_error": "In our tests on 74 crystals, 83 quadrupole couplings of various elements lay typically 10% from the measured ones, and within 25% four times in five, though small ones can be far off."}, "notes": ["The gradients are for atoms at rest. Vzz is the tensor's principal value of largest size. A coupling is the size of eQVzz/h, for the isotope's tabulated quadrupole moment Q (Stone, IAEA, INDC(NDS)-0833, 2021). A site's number counts its element's sites in the structure's order.", "Spin–orbit coupling is left out, which can move the gradients at and beside Tl, Sb and I. In our tests it moved some heavy elements' by next to nothing, and Bi's in Bi₂Se₃ by over half.", "We haven't compared a gradient at Tl1 and Tl2 with measurement, so the known error doesn't cover it.", "The remaining notes are on the crystal's structure and ground state.", "Without spin–orbit coupling, the gap in r²SCAN+rVV10 of a halide of Tl or Pb is typically about 10% too narrow.", "With spin–orbit coupling a gap in r²SCAN+rVV10 is usually too narrow, so it needn't be nearer the real one than the gap without."], "structure": {"cell": {"a": 8.647, "c": 20.725}, "sites": [["K", "3a", 0, 0, 0], ["Tl", "3a", 0, 0, 0.205], ["Tl", "3a", 0, 0, 0.726], ["Sb", "3a", 0, 0, 0.5138], ["I", "9b", 0.0095, 0.7271, 0.6021], ["I", "9b", 0.067, 0.3531, 0.0992]], "relaxed_in": "r²SCAN+rVV10", "starting_structure": "a calculated one from the Alexandria database"}, "values": {"sites": {"K": {"Vzz_1e21_V_per_m2": 0.76, "asymmetry": 0.0, "isotope": "39K", "quadrupole_coupling_size_MHz": 1.11, "highest_NQR_line_MHz": 0.553}, "Tl1": {"Vzz_1e21_V_per_m2": 4.26, "asymmetry": 0.0}, "Tl2": {"Vzz_1e21_V_per_m2": 3.84, "asymmetry": 0.0}, "Sb": {"Vzz_1e21_V_per_m2": -0.34, "asymmetry": 0.0, "isotope": "121Sb", "quadrupole_coupling_size_MHz": 4.43, "highest_NQR_line_MHz": 1.33}, "I1": {"Vzz_1e21_V_per_m2": 34.8, "asymmetry": 0.33, "Vzz_axis": "towards a neighbouring Sb", "isotope": "127I", "quadrupole_coupling_size_MHz": 579, "highest_NQR_line_MHz": 170}, "I2": {"Vzz_1e21_V_per_m2": 35.6, "asymmetry": 0.24, "Vzz_axis": "towards a neighbouring Sb", "isotope": "127I", "quadrupole_coupling_size_MHz": 592, "highest_NQR_line_MHz": 176}}}, "ground_state": {"method": "r²SCAN+rVV10", "program": "dft", "energy_above_hull_meV_per_atom": 61, "magnetic_order": "none"}, "notes_on_the_results": {"notes": ["By Löwdin's projections, I1's p orbital along the axis of Vzz holds 1.61 electrons, and the two across it 1.85 each on average; I2's p orbital along the axis of Vzz holds 1.61 electrons, and the two across it 1.86 each on average. These counts move charge from anions to cations, so they compare only between sites with like neighbours, and to about 0.03 electron. In our tests such counts followed large changes of a gradient, but not always those of about 10%."]}, "run_times": {"this_property": ["r²SCAN+rVV10 single point with electric field gradients (10 atoms, 98 k-points): 51 s on 4 vCPUs (Intel Xeon).", "r²SCAN+rVV10 single point (10 atoms, 98 k-points): 57 s on 4 vCPUs (Intel Xeon).", "Together these used 7.2 vCPU-minutes."]}}